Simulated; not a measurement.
{"formula": "KTlTeO3", "space_group": "P-3", "property": "refractive index and optical absorption", "method": {"name": "r²SCAN by independent particles, moved to HSE06's gap, without excitons, local fields, phonons or spin–orbit coupling", "program": "dft", "known_error": "In our tests on 54 crystals with direct gaps over 1.2 eV, it missed the refractive index measured below the gap by 3% on average, while Abbe numbers were about a quarter too high, and absorption near the edge was often only half the measured."}, "notes": ["If p, d or f levels of Tl and Te form a band edge, spin–orbit coupling mixes them, which can brighten a weak or forbidden transition, though not one that parity forbids, and can shrink the spread between polarisations.", "The onsets share the error of HSE06's gap. In our tests on 150 semiconductors to which it gave 1 to 4 eV, HSE06 missed the measured gap by 0.3 eV on average, and was up to about 1 eV too narrow in ionic ones.", "Coordinates of k are in the reciprocal axes of the conventional cell.", "The remaining notes are on the crystal's structure and ground state.", "The gap in r²SCAN is typically 20 to 30% too narrow, by our tests."], "caution": "Some of these results are doubtful; see the notes after them.", "structure": {"cell": {"a": 6.31, "c": 7.227}, "sites": [["K", "1a", 0, 0, 0], ["K", "1b", 0, 0, 0.5], ["Tl", "2d", "1/3", "2/3", 0.1295], ["Te", "2d", "1/3", "2/3", 0.6425], ["O", "6g", 0.1156, 0.3739, 0.7588]], "relaxed_in": "r²SCAN", "starting_structure": "a calculated one, made by putting other elements into a structure from the Materials Project or the Crystallography Open Database and relaxing it with the learned potential PET-OMat"}, "values": {"refractive_index_at_long_wavelengths": 1.96, "electronic_permittivity": 3.85, "refractive_index_at_589_nm": 2.03, "refractive_index_at_589_nm_by_polarisation": {"across c": 2.04, "along c": 2.02}, "birefringence_at_long_wavelengths": 0.028, "birefringence_at_589_nm": 0.022, "abbe_number": 20, "onset_of_direct_absorption_at_1_per_μm_eV": 3.74, "onset_above_band_gap_eV": 0.3, "onset_of_direct_absorption_at_10_per_μm_eV": 4.58, "direct_absorption_at_589_nm_per_μm": 0, "efficiency_of_an_ideal_solar_cell_0.5_μm_thick_by_direct_absorption_percent": 0.4}, "ground_state": {"method": "r²SCAN", "program": "dft", "energy_above_hull_meV_per_atom": 26, "magnetic_order": "none"}, "notes_on_the_results": {"notes": ["Every transition is moved up by 0.66 eV, which makes the least direct gap 3.72 eV, as in HSE06. The band gap in HSE06 is 3.44 eV, and without phonons nothing is absorbed between the two.", "The transition across r²SCAN's least direct gap, at a point near k = (0.33, 0.24, 0), is weak: its Kane energy 2|p|²/m is 0.08 eV, as a mean over polarisations (0.05 across c and 0.13 along c). The first transition at that point whose mean Kane energy is 1 eV or more lies 0.81 eV higher.", "Some polarisation reaches 1 per μm at 3.72 eV, and at 3.91 eV all of them do, a spread of 0.19 eV. By axis, it is first reached at 3.91 eV across c and 3.72 eV along c.", "Up to 11 eV, the mean ε₂, smoothed by 0.1 eV, has peaks of 4.7 at 6.2 eV, 4.1 at 7.4 eV and 4.3 at 8.4 eV.", "Spin–orbit coupling, which is left out, narrows the least direct gap by 0.08 eV, and may move the onsets by as much."]}, "run_times": {"this_property": ["HSE06 single point with band energies (12 atoms, 4×4×4 k-mesh, bands at 2 k-points): 36 s on 16 vCPUs (Intel Xeon).", "r²SCAN single point with independent-particle optics (12 atoms, 81 k-points, 104 bands, k·p interpolation between the k-points): 38 s on 4 vCPUs (Intel Xeon).", "r²SCAN single point with independent-particle optics (12 atoms, 81 k-points, 1 k-point for the optics, 23 empty bands): 13 s on 4 vCPUs (Intel Xeon).", "Together these used 13 vCPU-minutes."]}}